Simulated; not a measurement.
{"formula": "AlPO4", "space_group": "R-3", "property": "spin–orbit splittings at the band edges", "method": {"name": "r²SCAN with spin–orbit coupling", "program": "dft", "known_error": "In our tests on 11 semiconductors with no atom heavier than tellurium, r²SCAN's split-off energies were typically 5% under the measured ones (in Carrier and Wei, arXiv:cond-mat/0403409), while its gaps are usually too narrow, and its spin splittings have had only one test against measurement (Sakano et al., arXiv:1205.3005)."}, "notes": ["The bands, and so the gap, were made self-consistent with spin–orbit coupling, with no atom moved.", "The crystal has an inversion, which with time reversal keeps every level twofold, so no band's spins are split.", "Coordinates of k are in the reciprocal axes of the conventional cell.", "The remaining notes are on the crystal's structure and ground state.", "The gap in r²SCAN is typically 20 to 30% too narrow, by our tests."], "caution": "The crystal's structure or ground state is in some doubt; see the notes after the results.", "values": {"r²SCAN_gap_without_the_coupling_eV": 6.48, "r²SCAN_gap_with_the_coupling_eV": 6.48, "valence_top_at": "near k = (0.94, 0, 0.11)", "conduction_bottom_at": "Γ", "valence_spin_splitting_meV": 0, "valence_spin_splitting_coefficient_α_eV_Å": 0, "conduction_spin_splitting_meV": 0, "conduction_spin_splitting_coefficient_α_eV_Å": 0}, "measured": ["Measured on AlPO4 (phase not stated): optical gap 8.1 eV."], "structure": {"cell": {"a": 20.885, "c": 5.011}, "sites": [["Al", "18f", 0.0493, 0.2479, 0.3056], ["P", "18f", 0.0505, 0.8049, 0.2091], ["O", "18f", 0.0095, 0.5847, 0.9859], ["O", "18f", 0.0119, 0.2037, 0.608], ["O", "18f", 0.0209, 0.7791, 0.9282], ["O", "18f", 0.1086, 0.5559, 0.8633]], "relaxed_in": "r²SCAN", "starting_structure": "a calculated one from the Materials Project"}, "ground_state": {"method": "r²SCAN", "program": "dft", "energy_above_hull_meV_per_atom": 15, "magnetic_order": "none"}, "notes_on_the_results": {"notes": ["Without the coupling, neither edge is a threefold level that lies clear of the other bands, so no split-off energy is given.", "The remaining notes are on the crystal's structure and ground state.", "The crystal lies 15 meV per atom above another structure of this formula, a measured one (COD 9010367) in space group P3_121."]}, "run_times": {"this_property": ["r²SCAN+SOC single point with band energies (36 atoms, 20 k-points, with a search for the band edges over many further k-points): 21 s on 16 vCPUs (AMD EPYC)."]}}